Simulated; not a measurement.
{"formula": "ZrTa2W", "space_group": "P4/mmm", "property": "orbital make-up of the electronic states", "method": {"name": "r²SCAN, with Löwdin's projections of the states", "program": "our DFT code", "known_error": "In our tests on 61 crystals, our DFT code and VASP agreed within 0.05 eV on a centre and 1 point on a share nine times in ten, but another choice of orbitals often changes a share by 10 to 60% of itself, and typically moves a centre by 0.1 eV, or by 0.3 for an early metal's d and 0.7 for a metal's p."}, "notes": ["Our DFT code projects the states on free atoms' orbitals, made orthogonal by Löwdin's method, and our own script averages over energy, so counts and shares are approximate.", "A shell's centre is the mean energy of the middle 80% of its filled states, over all its element's atoms, and its marks are the means around their 10% and 90% points. Its count includes its share of the bonds, so a formally empty shell has one too.", "Energies are from the Fermi level, and states are counted down to −17 eV. A shell may have gaps between its marks, so its centre is a mean and needn't be a level. Weight in a distant band can pull a mark far out, and the centre too.", "Densities of states are of both spins, and are converged to about 5%, except beside narrow peaks and in dips. Those at the Fermi level are averaged over about 0.1 eV, so beside a steep edge they take in its tail.", "The rest of the states lies in shells that aren't named, such as most elements' outer s, or in no orbital, as between the atoms. Most metals' empty p shells aren't projected on, so their neighbours' counts and shares take in part of that weight.", "These states are calculated without spin–orbit coupling, which would split Ta 5d and W 5d."], "values": {"filled_shells": {"Zr 4d": {"electrons_per_atom": 3.2, "centre_eV": -1.48, "lower_mark_eV": -3.6, "upper_mark_eV": -0.3}, "Ta 5d": {"electrons_per_atom": 4.0, "centre_eV": -1.93, "lower_mark_eV": -4.0, "upper_mark_eV": -0.4}, "W 5d": {"electrons_per_atom": 5.0, "centre_eV": -2.19, "lower_mark_eV": -4.1, "upper_mark_eV": -0.5}}, "states_at_the_fermi_level_per_eV_per_atom": 1.34, "mean_states_per_eV_per_atom_in_ranges_from_the_fermi_level": {"−1.5 to 0 eV": 1.24, "−0.3 to 0 eV": 1.19, "0 to 0.3 eV": 1.18, "0 to 1.5 eV": 0.66}, "shares_at_the_fermi_level_percent": {"Ta 5d": 45, "Zr 4d": 21, "W 5d": 18, "the rest": 16}, "states_at_the_fermi_level_per_eV_per_atom_of_its_element": {"Zr 4d": 1.12, "Ta 5d": 1.21, "W 5d": 0.98}}, "structure": {"cell": {"a": 3.261, "c": 7.005}, "sites": [["Zr", "1a", 0, 0, 0], ["Ta", "2h", 0.5, 0.5, 0.2794], ["W", "1b", 0, 0, 0.5]], "relaxed_in": "r²SCAN", "starting_structure": "a calculated one from the Alexandria database"}, "ground_state": {"method": "r²SCAN", "program": "our DFT code", "energy_above_hull_meV_per_atom": 120, "magnetic_order": "none"}, "notes_on_the_results": {"notes": ["Within 1.5 eV of the Fermi level the density of states, per eV and atom and averaged over about 0.1 eV, is highest (1.42) at −0.75 eV. It stays above half of that from −2.28 to +0.42 eV, which reaches beyond those 1.5 eV. Within 1.5 eV of the Fermi level it is lowest (0.44) at +1.05 eV."]}, "run_times": {"this_property": ["Our DFT code, r²SCAN single point with density of states (4 atoms, 605 k-points, 4,000-point k-mesh for the density of states): 25 s on 4 vCPUs (Intel Xeon)."]}}